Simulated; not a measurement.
{"formula": "C32H22CuF2N6S4", "space_group": "C2/m", "property": "band gap", "method": {"name": "HSE06, without phonons or spin–orbit coupling", "program": "dft", "known_error": "In our tests on 44 magnetic insulators of 3d metals, HSE06 missed the measured gap, mostly an edge of absorption, by 0.7 eV on average, and was usually too wide."}, "notes": ["The least direct gap is taken within one spin.", "Coordinates of k are in the reciprocal axes of the conventional cell.", "The remaining notes are on the crystal's structure and ground state.", "r²SCAN+rVV10 can choose the wrong magnetic order, or give one to a crystal that really has none."], "caution": "The crystal's structure or ground state is in some doubt; see the notes after the results.", "values": {"band_gap_eV": 2.0, "gap_type": "indirect", "valence_top_at": "zone-boundary point k = (0, 0, 0.5)", "conduction_bottom_at": "zone-boundary point k = (0.5, 0.5, 0)", "least_direct_gap_eV": 2.04, "least_direct_gap_at": "zone-boundary point k = (0.5, 0.5, 0)", "sizes_of_the_largest_moments_within_atomic_spheres_μB": {"Cu": 0.48}}, "structure": {"cell": {"a": 13.504, "b": 12.149, "c": 10.107, "beta": 106.94}, "sites": [["Cu", "2a", 0, 0, 0], ["C", "4i", 0.2161, 0, 0.3463], ["C", "4i", 0.2491, 0, 0.2166], ["C", "4i", 0.309, 0, 0.9784], ["C", "4i", 0.4808, 0, 0.6939], ["C", "8j", 0.0679, 0.0569, 0.7395], ["C", "8j", 0.0631, 0.4012, 0.3637], ["C", "8j", 0.1075, 0.1141, 0.6449], ["C", "8j", 0.1504, 0.4034, 0.4758], ["C", "8j", 0.2043, 0.4, 0.9635], ["C", "8j", 0.2348, 0.4008, 0.8436], ["N", "4i", 0.3077, 0, 0.4711], ["N", "8j", 0.1408, 0.1615, 0.5676], ["H", "4i", 0.4521, 0, 0.2162], ["H", "8j", 0.0314, 0.3223, 0.3218], ["H", "8j", 0.1707, 0.0727, 0.353], ["H", "8j", 0.188, 0.3296, 0.5251], ["H", "8j", 0.1907, 0.3238, 1.0112], ["H", "8j", 0.247, 0.3234, 0.7971], ["S", "8j", 0.024, 0.1336, 0.8548], ["F", "4i", 0.3363, 0, 0.8603]], "relaxed_in": "r²SCAN+rVV10", "starting_structure": "a measured one from the Crystallography Open Database"}, "ground_state": {"method": "r²SCAN+rVV10", "program": "dft", "energy_above_hull_meV_per_atom": 310, "band_gap_eV": 0.89, "magnetic_order": "ferromagnetic", "kind_of_order_is_decided_in_this_method": false}, "notes_on_the_results": {"notes": ["Both edges belong to the minority spin.", "The remaining notes are on the crystal's structure and ground state.", "The magnetic order is undecided, since the lowest states are too close to rank with confidence. The spins lie 9.1 Å or more apart and hardly couple, so they would be paramagnetic at all but the lowest temperatures."]}, "run_times": {"this_property": ["HSE06 single point with band energies (67 atoms, 12 k-points, bands at 5 k-points, spin-polarised): 2.2 min on 32 vCPUs (Intel Xeon)."]}}